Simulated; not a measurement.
{"formula": "CuAlP2S6", "space_group": "R3", "property": "Bader charges", "method": {"name": "r²SCAN+rVV10, with Bader's analysis of the density", "program": "our DFT code", "known_error": "In our tests on over 100 crystals, our DFT code's and VASP's mean charges of an element differed by 0.01 e in the median, and by about 0.3 e at most, in perchlorates, where our DFT code's match a calculation with all the electrons."}, "notes": ["Sites are numbered by element in the order of the structure's list, and are given only where an element's atoms differ by 0.05 e or more.", "A Bader charge is not an oxidation state: in a salt it's usually smaller, and in an alloy it also counts how the atoms share the space.", "Our own script averages the atoms' charges, and gives any maximum of the density on a bond between two like atoms of a non-metal or metalloid to those atoms.", "The remaining notes are on the crystal's structure and ground state.", "r²SCAN+rVV10 puts Cu's and Ag's filled d levels too high, so such a compound's gap is typically 0.6 to 1.1 eV too narrow, and can close."], "values": {"mean_charges_e": {"Cu": 0.55, "Al": 2.32, "P": 1.19, "S": -0.87}, "charges_of_unlike_sites_e": {"P1": 1.06, "P2": 1.31, "S1": -0.92, "S2": -0.82}, "mean_basin_volumes_Å3": {"Cu": 14.9, "Al": 5.1, "P": 11.3, "S": 25.9}}, "structure": {"cell": {"a": 5.952, "c": 19.341}, "sites": [["Cu", "3a", 0, 0, 0], ["Al", "3a", 0, 0, 0.4106], ["P", "3a", 0, 0, 0.6802], ["P", "3a", 0, 0, 0.793], ["S", "9b", 0.0055, 0.3501, 0.1514], ["S", "9b", 0.0191, 0.6426, 0.9856]], "relaxed_in": "r²SCAN+rVV10", "starting_structure": "a calculated one, made by putting other elements into a structure from the Materials Project or the Crystallography Open Database and relaxing it with the learned potential PET-OMat"}, "ground_state": {"method": "r²SCAN+rVV10", "program": "our DFT code", "energy_above_hull_meV_per_atom": 3, "magnetic_order": "none"}, "run_times": {"this_property": ["Our DFT code, r²SCAN+rVV10 single point with Bader charges (10 atoms, 200 k-points): 30 s on 4 vCPUs (AMD EPYC)."]}}